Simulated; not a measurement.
{"formula": "Ti2TaNb", "space_group": "Cmcm", "property": "electric field gradients and quadrupole couplings", "method": {"name": "r²SCAN", "program": "dft", "known_error": "In our tests on 74 crystals, none a known magnet or with a U, 83 quadrupole couplings lay typically 10% from the measured ones, but small ones can be far off, and in four salts with nearly degenerate d orbitals Fe's Mössbauer splittings were mostly 1.6 to 3 times too large."}, "notes": ["The gradients are for atoms at rest. Vzz is the tensor's principal value of largest size. A coupling is the size of eQVzz/h, for the isotope's tabulated quadrupole moment Q (Stone, IAEA, INDC(NDS)-0833, 2021).", "Spin–orbit coupling is left out, which can move the gradients at and beside Ta. In our tests it moved some heavy elements' by next to nothing, and Bi's in Bi₂Se₃ by over half.", "The gradients are those of the magnetic state, whose order, uneven filling of the orbitals or slight distortion can give a site a gradient or an asymmetry that the structure's symmetry forbids. Where it makes a site's atoms differ, the largest is given. An NQR line leaves out the hyperfine field of that order, which would split it.", "The remaining notes are on the crystal's structure and ground state.", "r²SCAN can give a metal moments that are too large, or that the real one lacks, and can choose the wrong order."], "caution": "Some of these results are doubtful; see the notes after them.", "values": {"sites": {"Ti": {"Vzz_1e21_V_per_m2": -2.6, "asymmetry": 0.72, "isotope": "49Ti", "quadrupole_coupling_size_MHz": 15.5, "highest_NQR_line_MHz": 3.14}, "Ta": {"Vzz_1e21_V_per_m2": 1.55, "asymmetry": 0.23, "isotope": "181Ta", "quadrupole_coupling_size_MHz": 119, "highest_NQR_line_MHz": 25.3}, "Nb": {"Vzz_1e21_V_per_m2": 4.23, "asymmetry": 0.79, "Vzz_axis": "along b", "isotope": "93Nb", "quadrupole_coupling_size_MHz": 32.7, "highest_NQR_line_MHz": 5.17}}}, "structure": {"cell": {"a": 9.525, "b": 8.85, "c": 3.361}, "sites": [["Ti", "8g", 0.2518, 0.1249, 0.25], ["Ta", "4c", 0, 0.3722, 0.25], ["Nb", "4c", 0, 0.8785, 0.25]], "relaxed_in": "r²SCAN", "starting_structure": "a calculated one from the Alexandria database"}, "ground_state": {"method": "r²SCAN", "program": "dft", "energy_above_hull_meV_per_atom": 60, "magnetic_order": "ferromagnetic"}, "notes_on_the_results": {"notes": ["By Löwdin's projections, Nb's d orbitals hold 4.57 electrons, and dxy + dx²−y² − (dxz + dyz)/2 − dz² is −0.11, with z along the axis of Vzz. These counts move charge from anions to cations, so they compare only between sites with like neighbours, and to about 0.03 electron. A positive imbalance makes Vzz more positive, but uneven p orbitals, which aren't counted, often outweigh it.", "At Ti and Ta, a coarser mesh of k-points may change the gradient by up to a quarter, or by 0.04 × 10²¹ V/m² where it is small.", "The remaining notes are on the crystal's structure and ground state.", "Another structure of this formula, one from OQMD in space group F-43m, lies 17 meV per atom below the crystal."]}, "run_times": {"this_property": ["r²SCAN single point with electric field gradients, 2 runs (8 atoms, spin-polarised): 53 s (1,300 k-points) and 97 s (2,800 k-points) on 16 vCPUs (AMD EPYC).", "r²SCAN single point (8 atoms, 640 k-points, spin-polarised): 35 s on 16 vCPUs (AMD EPYC).", "Together these used 49 vCPU-minutes."]}}